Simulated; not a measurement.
{"formula": "NiFe2Br6Cl2", "space_group": "P-3", "property": "relaxed structure and formation energy", "method": {"name": "r²SCAN+U+rVV10 (U = 2.4 eV on Ni and 2.5 eV on Fe)", "program": "dft", "known_error": "On oxides and halides with a U in our tests, it missed measured formation enthalpies by 0.03 eV per atom and volumes by 2% on average. Its competing phases and elements may have used any of our builds. Put on one zero, their energies agreed within 0.13 meV per atom in nine of ten, but about one magnetic run in fifty ended in another state."}, "notes": ["The hull is built from a list of measured and predicted phases of these elements, in the same method. Most of those were relaxed by a learned potential and then loosely by DFT, which in a few left the potential's cell as it was.", "The energies of the metals with a U, and of O₂, F₂ and Cl₂, each have a shift that is fitted to measured formation enthalpies.", "Our list of phases has no other structure of this formula, so none was compared.", "In our tests on five chlorides and bromides, the gap in r²SCAN with a U was up to 1.5 eV too narrow.", "r²SCAN+U+rVV10 can choose the wrong magnetic order, or give one to a crystal that really has none."], "values": {"formation_energy_eV_per_atom": -0.663, "energy_above_hull_meV_per_atom": 98, "band_gap_eV": 1.93, "gap_is_direct": false, "least_direct_gap_eV": 2.21, "density_g_per_cm3": 3.68, "volume_Å3_per_atom": 29.56, "magnetic_order": "ferrimagnetic", "kind_of_order_is_decided_in_this_method": true, "net_moment_μB_per_formula_unit": 8.0, "dimensions_of_bonding": 2, "is_polar": false, "nearest_neighbours_Å": {"Fe–Cl": 2.14, "Fe–Br": 2.39, "Ni–Br": 2.56}, "neighbours": {"Ni": "6 Br at 2.56 Å [NiBr₆ octahedron]", "Fe": "1 Cl at 2.14 Å and 3 Br at 2.39 Å [FeClBr₃ tetrahedron]", "Br": "1 Fe at 2.39 Å and 1 Ni at 2.56 Å (Fe–Br–Ni 125°)", "Cl": "1 Fe at 2.14 Å"}, "lowest_mixture_of_other_formulas": [{"formula": "FeBr3", "space_group": "R-3", "share_of_atoms": 0.727, "formation_energy_eV_per_atom": -0.658, "structure_is_from": "the Materials Project"}, {"formula": "NiCl2", "space_group": "R-3m", "share_of_atoms": 0.273, "formation_energy_eV_per_atom": -1.039, "structure_is_from": "the Materials Project"}], "energy_above_that_mixture_meV_per_atom": 98}, "structure": {"cell": {"a": 6.486, "c": 8.924}, "sites": [["Ni", "1a", 0, 0, 0], ["Fe", "2d", "1/3", "2/3", 0.2539], ["Br", "6g", -0.0103, 0.313, 0.1687], ["Cl", "2d", "1/3", "2/3", 0.4938]], "relaxed_in": "r²SCAN+U+rVV10 (U = 2.4 eV on Ni and 2.5 eV on Fe)", "before_relaxation": {"source": "a calculated one from the Alexandria database", "space_group": "P-3", "cell": {"a": 6.601, "c": 9.312}, "sites": [["Ni", "1a", 0, 0, 0], ["Fe", "2d", "1/3", "2/3", 0.2421], ["Br", "6g", 0.0043, 0.3123, 0.161], ["Cl", "2d", "1/3", "2/3", 0.4717]]}}, "notes_on_the_results": {"notes": ["DFT reaches this structure both by itself and after a learned potential has taken the relaxation's first steps. No distortion of lower symmetry was looked for, except any that an order of spins or orbitals brings, so the crystal may be unstable against one.", "Through its 6 Br, Ni shares corners with 6 Fe. Through its 3 Br and 1 Cl, Fe shares corners with 3 Ni.", "The strongest bonds, judged by their lengths, form layers, and the shortest contact between those is Br–Cl at 3.71 Å.", "The formation energy is relative to Ni's fitted energy, Fe's fitted energy, solid Br₂ and Cl₂'s fitted energy.", "Occupations of the d shells' natural orbitals, out of 1 for each spin, with U = 2.5 eV on Fe and 2.4 eV on Ni: Ni, majority 1.00 × 3, 0.99 × 2 and minority 1.00 × 3, 0.21 × 2; Fe, majority 1.00 × 4, 0.99 and minority 0.26 × 3, 0.13 × 2.", "The band gap runs from the top of the valence bands at Γ in the majority spin to the bottom of the conduction bands at M in the other. The least direct gap within one spin lies at a point near k = (0.6, −0.23, 0.08). Here k is in the reciprocal axes of the conventional cell."]}, "run_times": {"relaxation_and_ground_state": ["The learned potential PET-OMat, first guess at the structure, which DFT may not use (11 atoms): 11 s on 4 vCPUs (Intel Xeon).", "r²SCAN+U+rVV10 single point, 11 runs: from 9 s (11 atoms, 18 k-points, light settings) to 22 s (11 atoms, 24 k-points, spin-polarised) on 4 vCPUs (Intel Xeon), summing to 3.0 min.", "r²SCAN+U+rVV10 single point, 4 runs (22 atoms, 12 k-points, spin-polarised, light settings): 8 to 13 s each on 16 vCPUs (Intel Xeon), summing to 41 s.", "r²SCAN+U+rVV10 relaxation, 8 runs (spin-polarised): from 11 s (11 atoms, 24 k-points, 2 steps) to 18 s (11 atoms, 150 k-points, 2 steps) on 16 vCPUs (Intel Xeon), summing to 2.0 min.", "r²SCAN+U+rVV10 single point with band energies, 4 runs (11 atoms, 150 k-points, spin-polarised): from 11 s (bands at 40 k-points) to 38 s (bands at 15 k-points) on 16 vCPUs (Intel Xeon), summing to 92 s.", "Together these used 80 vCPU-minutes."]}}